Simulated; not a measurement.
{"formula": "AgI", "space_group": "P6_3mc", "property": "relaxed structure and ground state", "method": {"name": "revPBE", "program": "dft", "in_general": "The crystal is relaxed with density functional theory in a plane-wave PAW code, using revPBE, a GGA functional, with spin. DFT starts from a learned potential's guess (PET-MAD or PET-OMat) where that lies near the starting structure, and from the starting structure too where the guess goes far. A few collinear magnetic orders are tried wherever a moment survives, and the relaxation keeps the starting symmetry unless such an order lowers it. All this is at 0 K, for perfectly ordered crystals, without zero-point energy, spin–orbit coupling, a Hubbard U or long-range dispersion forces.", "caveats": ["Spin–orbit coupling, which is left out, may narrow this gap. In our tests on 207 iodides, pooled over methods from PBE and r²SCAN to hybrids and G₀W₀, it took 0.2 eV off the gap in the median, and up to 0.5."]}, "values": {"volume_Å3_per_atom": 38.42, "density_g_per_cm3": 5.07, "formation_energy_eV_per_atom": -0.294, "band_gap_eV": 1.52, "least_direct_gap_eV": 1.52, "magnetic_order": "none"}, "structure": {"cell": {"a": 4.769, "c": 7.802}, "sites": [["Ag", "2b", "1/3", "2/3", 0], ["I", "2b", "1/3", "2/3", 0.3748]], "relaxed_in": "revPBE", "starting_structure": "a measured one from the Crystallography Open Database", "before_relaxation": {"space_group": "P6_3mc", "cell": {"a": 4.59, "c": 7.52}, "sites": [["Ag", "2b", "1/3", "2/3", 0], ["I", "2b", "1/3", "2/3", 0.37]]}}, "measured": ["Measured at an unlisted temperature: a = 4.590 Å and c = 7.520 Å (Helmholz, The Journal of Chemical Physics, 1935; COD 1011025). Cells that old were often given in kX units, and so may be 0.2% too short. The relaxed volume is 12.0% larger. In the measured cell, the relaxed fractional coordinates put every atom within 0.02 Å of its measured place."], "notes_on_the_results": {"notes": ["Relaxed AgI: space group P6_3mc, 4 atoms in the primitive cell, 38.42 Å³ per atom, 5.07 g/cm³", "Neighbours: Ag has 4 I at 2.92 Å [AgI₄ tetrahedron]. I has 4 Ag at 2.92 Å.", "Formation energy: −0.294 eV per atom, from fcc Ag (space group Fm-3m) and solid I₂ (space group Cmce).", "Magnetism: no moments survive from a start with parallel spins.", "Band gap (revPBE): 1.52 eV, direct, at Γ. Spin–orbit coupling, which is left out, may narrow this gap. In our tests on 207 iodides, pooled over methods from PBE and r²SCAN to hybrids and G₀W₀, it took 0.2 eV off the gap in the median, and up to 0.5."]}, "run_times": {"this_calculation": ["The learned potential PET-MAD, first guess at the structure, which DFT may not use (4 atoms): 11 s on 4 vCPUs (AMD EPYC).", "revPBE single point (4 atoms, 75 k-points, spin-polarised): 3 s on 4 vCPUs (AMD EPYC).", "revPBE relaxation, 2 runs (4 atoms): 10 s (75 k-points, 8 steps) and 13 s (320 k-points, 5 steps) on 4 vCPUs (AMD EPYC).", "revPBE single point with band energies, 2 runs (4 atoms, 75 k-points): 2 s (bands at 3 k-points) and 4 s (bands at 60 k-points) on 4 vCPUs (AMD EPYC).", "Together these used 2.9 vCPU-minutes."]}}